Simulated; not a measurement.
{"formula": "Rb2Ca2Si3O9", "space_group": "Pc", "property": "Bader charges", "method": {"name": "r²SCAN, with Bader's analysis of the density", "program": "our DFT code", "known_error": "In our tests on over 100 crystals, our DFT code's and VASP's mean charges of an element differed by 0.01 e in the median, and by about 0.3 e at most, in perchlorates, where our DFT code's match a calculation with all the electrons."}, "notes": ["Sites are numbered by element in the order of the structure's list, and are given only where an element's atoms differ by 0.05 e or more.", "A Bader charge is not an oxidation state: in a salt it's usually smaller, and in an alloy it also counts how the atoms share the space.", "Our own script averages the atoms' charges, and gives any maximum of the density on a bond between two like atoms of a non-metal or metalloid to those atoms.", "The remaining notes are on the crystal's structure and ground state.", "The gap in r²SCAN is typically 20 to 30% too narrow, by our tests."], "structure": {"cell": {"a": 6.605, "b": 7.408, "c": 12.115, "beta": 119.18}, "sites": [["Rb", "2a", 0, 0.0904, 0], ["Rb", "2a", 0.3882, 0.1597, 0.374], ["Ca", "2a", 0.4342, 0.3338, 0.6873], ["Ca", "2a", 0.9028, 0.4349, 0.4184], ["Si", "2a", 0.4357, 0.3625, 0.9572], ["Si", "2a", 0.6758, 0.0848, 0.1804], ["Si", "2a", 0.9907, 0.2433, 0.7246], ["O", "2a", 0.0368, 0.3232, 0.6161], ["O", "2a", 0.2493, 0.2144, 0.8533], ["O", "2a", 0.3017, 0.4933, 0.0067], ["O", "2a", 0.4525, 0.042, 0.6368], ["O", "2a", 0.5515, 0.4653, 0.8849], ["O", "2a", 0.6315, 0.2338, 0.0686], ["O", "2a", 0.7667, 0.1794, 0.3153], ["O", "2a", 0.8277, 0.3532, 0.7642], ["O", "2a", 0.896, 0.0334, 0.6861]], "relaxed_in": "r²SCAN", "starting_structure": "a calculated one from the Materials Project"}, "values": {"mean_charges_e": {"Rb": 0.87, "Ca": 1.62, "Si": 3.31, "O": -1.66}, "charges_of_unlike_sites_e": {"O1": -1.63, "O2": -1.71, "O3": -1.64, "O4": -1.64, "O5": -1.63, "O6": -1.71, "O7": -1.63, "O8": -1.63, "O9": -1.71}, "mean_basin_volumes_Å3": {"Rb": 27.0, "Ca": 12.9, "Si": 2.9, "O": 18.4}}, "ground_state": {"method": "r²SCAN", "program": "our DFT code", "energy_above_hull_meV_per_atom": 0, "magnetic_order": "none"}, "run_times": {"this_property": ["Our DFT code, r²SCAN single point with Bader charges (32 atoms, 80 k-points): 50 s on 16 vCPUs (AMD EPYC)."]}}